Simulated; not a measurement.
{"material": "amorphous In₉₀Si₁₀ oxide", "family": "amorphous oxide semiconductors", "design": {"base": "In", "second": "Si", "second_percent": 10, "third": null, "third_percent": 0, "fourth": null, "fourth_percent": 0}, "nominal_atomic_percent": {"In": 35.29, "O": 60.78, "Si": 3.92}, "method": "One cell of this glass, which learned potentials quenched from the melt and DFT then relaxed. One cell's values scatter about the glass's. Springs kept the hot anions from pairing. So fast a quench leaves more disorder than a real glass has, and the composition may really crystallise or unmix. VASP then calculated the cells in r²SCAN+rVV10 at one k-point, without spin. A cell counts as relaxed if no force is over 0.15 eV/Å. A learned potential proposes how the ions follow a strain or a field, and directions in which it slides are pinned. That can leave one cell's modulus a fifth too high. The moduli are Voigt's averages, an upper bound. Neighbours are counted within 1.32 times the cation's usual distance to its three nearest anions, and their means are over the cations. The mean bond length averages each kind of bond's median. The formation energy is from the elements' crystals and molecules, whose runs had their own cutoff and k-meshes, with no correction. The electrons' responses are plain r²SCAN's. ε∞ is from our DFT code, by perturbation theory on a 3×3×3 mesh, with the cells as VASP had relaxed them. The ions' part of κ is VASP's, with Born charges from a finite field at one k-point. The spectrum is VASP's, of independent electrons on a 3×3×3 mesh, with the empty bands raised by HSE06's shift. Tauc's line is fitted where α is 30,000 to 200,000 per cm, and no gap is given where it ends well below the cells' lowest transitions. The index is at 633 nm, from our DFT code's ε∞, with that spectrum's dispersion.", "check_against_measurements": {"summary": "Against measurements on dense films and bulk glasses of oxides and oxynitrides, this method's mean error, and its root-mean-square error in a change, were: density 1% low and 5% (45 cases); Young's modulus 18% low and 21% (29 cases); index 1% high and 3% (34 cases); dielectric constant κ 3% low and 37% (76 cases); Tauc gap 13% low and 23% (31 cases, and 1 with no value). Over amorphous materials of all sorts, they were 1% high and 2% for 50 bond lengths, and 1% high and 13% for 53 coordination numbers. No formation energy or thermal conductivity was compared. Those cases had ε∞ from VASP's finite field at one k-point, so the index and κ with our DFT code's ε∞ haven't been compared with measurements.", "properties": {"density": {"bar": "met", "least_change_taken_as_resolved": "12%"}, "Young's modulus": {"bar": "missed, with an error in a change of 21% (23% among films), against a bar of 11% and 64% for predicting no change", "least_change_taken_as_resolved": "26%"}, "refractive index": {"bar": "missed, with an error in a change of 4.1% among films, against a bar of 3.5% and 19% for predicting no change", "least_change_taken_as_resolved": "7%"}, "dielectric constant κ": {"bar": "missed, with an error in a change of 37% (45% among films), against a bar of 15% and 90% for predicting no change", "least_change_taken_as_resolved": "57%"}, "mean bond length": {"bar": "missed, with an error in a change of 2.7% among films, against a bar of 2% and 22% for predicting no change", "least_change_taken_as_resolved": "4%"}, "mean coordination number": {"bar": "missed, with an error in a change of 13% (15% among films), against a bar of 10% and 69% for predicting no change", "least_change_taken_as_resolved": "17%"}}}, "atoms_in_the_cell": {"In": 36, "O": 62, "Si": 4}, "density_g_per_cm3": 6.461, "youngs_modulus_gpa": 103.963, "mean_coordination": 5.375, "mean_bond_length_angstrom": 2.12, "formation_energy_ev_per_atom": -1.894, "static_dielectric_constant": 15.427, "refractive_index": 2.149, "bulk_modulus_gpa": 113.169, "shear_modulus_gpa": 38.594, "electronic_dielectric_constant": 4.317, "hse06_gap_between_levels_at_gamma_ev": 1.957, "failures": [], "structure_from_the_learned_potential": {"cubic_cell_side_angstrom": 11.07, "positions_angstrom": {"In": [[6.668, 2.724, 10.991], [3.68, 7.972, 9.17], [6.724, 4.979, 2.076], [7.594, 2.869, 7.345], [7.65, 10.684, 6.247], [6.471, 8.297, 0.349], [3.885, 10.386, 0.767], [0.492, 7.284, 9.392], [10.021, 4.402, 9.02], [9.989, 4.156, 1.136], [4.411, 3.111, 8.355], [6.538, 5.785, 9.475], [1.81, 7.472, 1.287], [6.541, 5.426, 5.428], [4.443, 3.194, 5.044], [1.057, 10.084, 7.676], [1.402, 2.336, 10.068], [3.885, 5.192, 0.247], [8.222, 10.758, 1.249], [4.616, 7.502, 3.276], [7.871, 2.384, 3.696], [9.761, 5.792, 5.854], [2.198, 10.343, 3.934], [10.192, 1.968, 5.975], [5.482, 10.681, 3.56], [8.607, 7.917, 8.08], [9.459, 1.194, 9.463], [5.356, 8.421, 6.573], [3.307, 2.343, 1.759], [11.038, 1.028, 2.484], [1.17, 3.357, 3.847], [6.186, 10.815, 9.119], [0.869, 10.271, 10.944], [8.014, 8.111, 3.973], [9.453, 7.265, 0.65], [2.37, 7.195, 5.771]], "O": [[9.869, 6.15, 7.882], [10.436, 2.91, 10.474], [0.361, 0.529, 9.232], [1.224, 3.812, 8.491], [0.924, 3.078, 5.936], [1.92, 1.223, 3.214], [9.069, 9.482, 5.228], [7.973, 1.548, 5.629], [0.632, 8.755, 5.946], [3.258, 8.319, 7.176], [10.663, 11.061, 6.368], [8.411, 4.224, 5.754], [5.453, 1.705, 9.622], [4.782, 9.426, 10.237], [1.608, 7.194, 3.853], [8.023, 7.249, 10.023], [9.676, 2.684, 7.834], [10.053, 2.153, 3.938], [4.971, 10.557, 7.245], [0.467, 3.054, 1.904], [5.501, 7.221, 8.367], [4.548, 1.089, 5.222], [2.422, 10.827, 6.113], [7.4, 0.406, 3.027], [10.293, 0.002, 0.93], [4.726, 4.741, 9.47], [3.869, 9.268, 4.225], [5.882, 6.297, 0.416], [8.027, 3.217, 1.784], [2.675, 3.495, 0.155], [10.443, 8.806, 8.477], [7.133, 9.287, 7.684], [7.83, 6.993, 6.054], [6.465, 9.393, 4.93], [1.197, 5.694, 6.645], [0.165, 6.322, 1.94], [8.25, 8.625, 1.869], [4.634, 0.774, 2.021], [6.21, 3.821, 3.989], [5.274, 3.703, 1.143], [3.248, 4.043, 6.643], [0.106, 8.329, 0.189], [2.324, 0.774, 0.189], [3.493, 6.443, 1.902], [7.386, 9.931, 10.614], [3.323, 1.523, 7.701], [7.693, 4.008, 9.337], [2.184, 9.513, 1.652], [2.446, 6.718, 10.352], [1.904, 9.206, 9.372], [5.325, 9.092, 1.963], [6.58, 6.587, 3.472], [5.791, 3.703, 6.763], [10.562, 5.73, 10.514], [9.959, 7.219, 4.202], [3.187, 3.643, 3.472], [8.651, 5.665, 1.604], [0.11, 10.259, 3.811], [4.609, 6.71, 5.306], [7.783, 0.816, 8.132], [11.057, 5.025, 4.245], [8.103, 1.311, 10.971]], "Si": [[1.663, 4.151, 6.959], [3.813, 0.454, 6.596], [0.18, 6.476, 3.541], [10.648, 9.796, 5.28]]}}, "structure_relaxed_by_dft": {"cubic_cell_side_angstrom": 11.042, "positions_angstrom": {"In": [[6.633, 2.724, 10.959], [3.668, 7.965, 9.151], [6.713, 4.97, 2.079], [7.565, 2.86, 7.343], [7.621, 10.672, 6.22], [6.452, 8.272, 0.345], [3.863, 10.365, 0.768], [0.472, 7.246, 9.357], [9.984, 4.379, 9.014], [9.976, 4.132, 1.15], [4.38, 3.122, 8.324], [6.527, 5.776, 9.443], [1.806, 7.453, 1.273], [6.564, 5.414, 5.427], [4.447, 3.205, 5.021], [1.052, 10.075, 7.649], [1.393, 2.319, 10.034], [3.875, 5.176, 0.246], [8.197, 10.711, 1.226], [4.612, 7.483, 3.276], [7.845, 2.356, 3.645], [9.786, 5.802, 5.876], [2.179, 10.282, 3.923], [10.132, 1.988, 5.948], [5.456, 10.659, 3.554], [8.586, 7.929, 8.079], [9.433, 1.174, 9.449], [5.345, 8.407, 6.559], [3.274, 2.341, 1.752], [11.021, 1.013, 2.467], [1.173, 3.337, 3.847], [6.18, 10.792, 9.103], [0.852, 10.235, 10.901], [8.002, 8.09, 3.963], [9.426, 7.226, 0.669], [2.4, 7.143, 5.759]], "O": [[9.879, 6.165, 7.914], [10.398, 2.871, 10.464], [0.366, 0.526, 9.193], [1.217, 3.807, 8.481], [0.909, 3.062, 5.93], [1.922, 1.213, 3.236], [9.031, 9.467, 5.214], [7.92, 1.566, 5.596], [0.626, 8.738, 5.928], [3.249, 8.299, 7.155], [10.634, 0.015, 6.323], [8.433, 4.231, 5.793], [5.435, 1.714, 9.565], [4.779, 9.413, 10.219], [1.627, 7.182, 3.85], [8.023, 7.204, 10.006], [9.65, 2.672, 7.827], [10.009, 2.149, 3.9], [4.948, 10.543, 7.237], [0.505, 3.038, 1.89], [5.495, 7.223, 8.362], [4.543, 1.102, 5.212], [2.41, 10.797, 6.087], [7.375, 0.388, 3.003], [10.255, 0.015, 0.898], [4.721, 4.739, 9.442], [3.869, 9.24, 4.234], [5.881, 6.268, 0.424], [8.006, 3.195, 1.734], [2.687, 3.475, 0.114], [10.419, 8.822, 8.468], [7.107, 9.276, 7.661], [7.834, 6.983, 6.071], [6.442, 9.368, 4.913], [1.159, 5.684, 6.628], [0.185, 6.298, 1.937], [8.231, 8.603, 1.868], [4.623, 0.786, 2.016], [6.228, 3.815, 3.975], [5.248, 3.691, 1.158], [3.231, 4.063, 6.614], [0.096, 8.299, 0.179], [2.298, 0.769, 0.21], [3.494, 6.434, 1.889], [7.416, 9.858, 10.537], [3.28, 1.537, 7.679], [7.677, 3.999, 9.316], [2.173, 9.485, 1.666], [2.432, 6.69, 10.31], [1.914, 9.197, 9.347], [5.307, 9.075, 1.953], [6.568, 6.579, 3.481], [5.778, 3.717, 6.744], [10.53, 5.684, 10.527], [9.954, 7.216, 4.202], [3.186, 3.655, 3.46], [8.66, 5.651, 1.706], [0.09, 10.216, 3.772], [4.606, 6.668, 5.308], [7.769, 0.812, 8.098], [11.038, 5.007, 4.235], [8.026, 1.271, 10.915]], "Si": [[1.644, 4.139, 6.946], [3.793, 0.463, 6.579], [0.195, 6.462, 3.536], [10.612, 9.776, 5.256]]}}, "run_times": ["r²SCAN response to a field in our DFT code, 4 runs (102 atoms): 27 to 30 s each on one H100."]}